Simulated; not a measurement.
{"formula": "Mg3Co7B2", "space_group": "R-3m", "property": "orbital make-up of the electronic states", "method": {"name": "r²SCAN, with Löwdin's projections of the states", "program": "our DFT code", "known_error": "In our tests on 61 crystals, our DFT code and VASP agreed within 0.05 eV on a centre and 1 point on a share nine times in ten, but another choice of orbitals often changes a share by 10 to 60% of itself, and typically moves a centre by 0.1 eV, or by 0.3 for an early metal's d and 0.7 for a metal's p."}, "notes": ["Our DFT code projects the states on free atoms' orbitals, made orthogonal by Löwdin's method, and our own script averages over energy, so counts and shares are approximate.", "A shell's centre is the mean energy of the middle 80% of its filled states, over all its element's atoms, and its marks are the means around their 10% and 90% points. Its count includes its share of the bonds, so a formally empty shell has one too.", "Energies are from the Fermi level, and states are counted down to −12 eV, or −17 for B 2p. A shell may have gaps between its marks, so its centre is a mean and needn't be a level. Weight in a distant band can pull a mark far out, and the centre too.", "Densities of states are of both spins, and are converged to about 5%, except beside narrow peaks and in dips. Those at the Fermi level are averaged over about 0.1 eV, so beside a steep edge they take in its tail.", "The rest of the states lies in shells that aren't named, such as most elements' outer s, or in no orbital, as between the atoms. Most metals' empty p shells aren't projected on, so their neighbours' counts and shares take in part of that weight.", "The remaining notes are on the crystal's structure and ground state.", "r²SCAN puts the magnetic metals Cr, Fe and Co too low in energy beside many of their compounds, so one that has been made can seem unstable, most of all where that element is among its competing phases.", "r²SCAN can give a metal moments that are too large, or that the real one lacks, and can choose the wrong order."], "values": {"filled_shells": {"Co 3d": {"electrons_per_atom": 7.8, "centre_eV": -2.7, "lower_mark_eV": -4.7, "upper_mark_eV": -0.9}, "B 2p": {"electrons_per_atom": 2.9, "centre_eV": -4.43, "lower_mark_eV": -7.0, "upper_mark_eV": -1.4}}, "states_at_the_fermi_level_per_eV_per_atom": 0.36, "mean_states_per_eV_per_atom_in_ranges_from_the_fermi_level": {"−1.5 to 0 eV": 0.73, "−0.3 to 0 eV": 0.43, "0 to 0.3 eV": 0.63, "0 to 1.5 eV": 0.69}, "shares_at_the_fermi_level_percent": {"Co 3d": 78, "B 2p": 3, "the rest": 18}, "states_at_the_fermi_level_per_eV_per_atom_of_its_element": {"Co 3d": 0.48, "B 2p": 0.069}}, "structure": {"cell": {"a": 4.936, "c": 20.327}, "sites": [["Mg", "3a", 0, 0, 0], ["Mg", "6c", 0, 0, 0.1448], ["Co", "3b", 0, 0, 0.5], ["Co", "18h", 0.167, 0.833, 0.263], ["B", "6c", 0, 0, 0.333]], "relaxed_in": "r²SCAN", "starting_structure": "a calculated one from the Alexandria database"}, "ground_state": {"method": "r²SCAN", "program": "our DFT code", "energy_above_hull_meV_per_atom": 37, "magnetic_order": "antiferromagnetic"}, "notes_on_the_results": {"notes": ["Within 1.5 eV of the Fermi level the density of states, per eV and atom and averaged over about 0.1 eV, is highest (1.23) at the lower end of that range. Within 1.5 eV of the Fermi level it is lowest (0.35) at −0.05 eV."]}, "run_times": {"this_property": ["Our DFT code, r²SCAN single point with density of states (24 atoms, 8×8×8 k-mesh, 16×16×16 k-mesh for the density of states, spin-polarised): 2.8 min on 16 vCPUs (AMD EPYC)."]}}